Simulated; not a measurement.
{"material": "amorphous Si₈₇N₁₃ at 2.238 g/cm³", "family": "covalent amorphous films", "design": {"base": "Si", "second": "N", "second_percent": 13, "third": null, "third_percent": 0, "fourth": null, "fourth_percent": 0, "packing": 92}, "nominal_atomic_percent": {"N": 13.0, "Si": 87.0}, "method": "One cell of this glass, which learned potentials quenched from the melt and DFT then relaxed. One cell's values scatter about the glass's. Springs hindered gas molecules from forming while it was hot, and where there is Si they also hinder any O from bonding to C or H. The density is an input. So fast a quench leaves far more dangling bonds than a real film has, and the composition may really crystallise or unmix. VASP then calculated the cells in r²SCAN+rVV10 at one k-point, without spin. A cell counts as relaxed if no force is over 0.15 eV/Å. A learned potential proposes how the ions follow a strain or a field, and directions in which it slides are pinned. That can leave one cell's modulus a fifth too high. The moduli are Voigt's averages, an upper bound. Neighbours are counted within 0.4 Å of the sum of their covalent radii but not across four-membered rings, and their means are over the atoms other than hydrogen. The mean bond length averages each kind of bond's median, and leaves out bonds to hydrogen. The formation energy is from the elements' crystals and molecules, whose runs had their own cutoff and k-meshes, with no correction. The electrons' responses are plain r²SCAN's. The spectrum is of independent electrons on a finer mesh, with the empty bands raised by HSE06's shift. The index is at 633 nm, from ε∞ in a finite field, with that spectrum's dispersion. A defect's absorption can pull a cell's index below √ε∞.", "check_against_measurements": {"summary": "Against measurements on deposited films, at their measured densities, this method's mean error, and its root-mean-square error in a change, were: Young's modulus 15% high and 31% (9 cases, and 4 with no value); index 31% high and 76% (10 cases, and 7 with no value); dielectric constant κ 4% low and 23% (13 cases, and 1 with no value). Over amorphous materials of all sorts, they were 1% high and 2% for 50 bond lengths, and 1% high and 13% for 53 coordination numbers. The index did no better than predicting no change. No formation energy or thermal conductivity was compared.", "properties": {"Young's modulus": {"bar": "missed, with an error in a change of 31%, against a bar of 22% and 143% for predicting no change", "least_change_taken_as_resolved": "37%"}, "dielectric constant κ": {"bar": "missed, with an error in a change of 23%, against a bar of 15% and 40% for predicting no change", "least_change_taken_as_resolved": "27%"}, "mean bond length": {"bar": "missed, with an error in a change of 2.7% among films, against a bar of 2% and 22% for predicting no change", "least_change_taken_as_resolved": "4%"}, "mean coordination number": {"bar": "missed, with an error in a change of 13% (15% among films), against a bar of 10% and 69% for predicting no change", "least_change_taken_as_resolved": "17%"}}, "failed": {"refractive index": "an error in a change of 76%, against a bar of 3.5% and 18% for predicting no change"}}, "atoms_in_the_cell": {"N": 12, "Si": 85}, "density_g_per_cm3": 2.238, "youngs_modulus_gpa": 118.911, "mean_coordination": 3.814, "mean_bond_length_angstrom": 2.26, "formation_energy_ev_per_atom": 0.043, "pressure_gpa": -2.858, "bulk_modulus_gpa": 69.288, "shear_modulus_gpa": 48.976, "failures": [], "structure_from_the_learned_potential": {"cubic_cell_side_angstrom": 12.377, "positions_angstrom": {"N": [[10.418, 9.709, 7.229], [8.795, 11.344, 5.49], [7.308, 10.277, 3.208], [10.67, 6.886, 6.534], [9.006, 8.555, 4.991], [0.451, 10.673, 2.657], [2.763, 12.34, 3.448], [1.281, 0.176, 0.893], [5.881, 7.9, 2.91], [11.916, 11.792, 4.901], [11.833, 8.978, 4.902], [10.076, 10.407, 3.165]], "Si": [[3.84, 10.987, 3.685], [9.27, 10.637, 12.103], [10.487, 8.519, 5.955], [5.025, 6.366, 8.168], [5.617, 1.11, 2.081], [11.346, 4.23, 8.877], [7.427, 9.155, 12.24], [8.585, 0.327, 8.582], [2.946, 7.326, 9.265], [3.362, 1.791, 7.375], [7.406, 12.022, 2.724], [6.35, 9.359, 2.058], [5.146, 7.943, 4.541], [9.18, 0.335, 10.859], [0.184, 7.55, 2.214], [4.364, 10.385, 1.407], [8.801, 6.967, 4.166], [5.603, 0.996, 10.625], [0.711, 7.848, 8.473], [1.25, 12.238, 2.609], [9.262, 2.845, 8.381], [9.775, 11.366, 6.956], [4.531, 12.118, 7.274], [5.523, 4.628, 9.715], [0.492, 9.62, 1.246], [8.133, 2.651, 4.726], [11.497, 0.734, 10.623], [7.742, 3.892, 9.913], [3.984, 2.81, 5.329], [12.277, 1.197, 0.41], [3.374, 5.051, 2.517], [8.763, 5.864, 10.729], [7.53, 2.087, 11.427], [9.549, 11.521, 1.884], [8.733, 10.08, 4.227], [12.066, 6.072, 7.277], [0.995, 5.81, 5.308], [3.561, 1.52, 3.391], [8.372, 7.047, 0.528], [1.176, 3.099, 0.283], [10.609, 1.172, 2.071], [3.168, 5.023, 4.923], [9.728, 3.487, 6.195], [2.083, 3.135, 2.445], [11.659, 10.414, 3.91], [4.204, 2.655, 9.525], [3.748, 9.909, 7.043], [9.057, 2.885, 2.512], [3.785, 9.495, 9.377], [8.111, 6.423, 8.398], [5.942, 9.408, 6.21], [7.019, 2.847, 1.294], [5.781, 4.594, 2.439], [2.267, 10.78, 10.646], [0.239, 4.151, 3.787], [12.235, 7.639, 10.695], [11.987, 0.907, 3.959], [7.724, 0.284, 4.928], [2.474, 0.339, 11.975], [6.146, 9.657, 9.98], [7.017, 6.603, 2.542], [5.629, 11.618, 5.319], [3.015, 9.068, 4.854], [6.624, 8.192, 8.176], [2.186, 2.37, 10.72], [5.144, 5.917, 5.777], [12.345, 10.974, 10.054], [11.088, 5.58, 10.797], [2.097, 7.301, 11.545], [12.106, 11.983, 6.627], [10.239, 6.844, 2.256], [12.099, 10.008, 7.886], [0.279, 2.324, 9.306], [0.916, 1.599, 7.159], [0.854, 7.993, 4.414], [4.675, 0.062, 0.24], [6.299, 11.895, 8.943], [2.552, 9.399, 0.166], [6.033, 3.882, 4.748], [12.063, 4.784, 0.4], [1.615, 6.078, 1.1], [11.952, 2.678, 5.474], [10.739, 4.566, 2.312], [9.274, 5.835, 6.257], [11.409, 9.642, 11.717]]}}, "structure_relaxed_by_dft": {"cubic_cell_side_angstrom": 12.377, "positions_angstrom": {"N": [[10.412, 9.711, 7.225], [8.796, 11.353, 5.487], [7.292, 10.279, 3.207], [10.674, 6.885, 6.541], [9.002, 8.557, 4.993], [0.441, 10.682, 2.647], [2.756, 12.343, 3.46], [1.278, 0.162, 0.879], [5.899, 7.896, 2.903], [11.904, 11.798, 4.881], [11.823, 8.983, 4.897], [10.059, 10.408, 3.152]], "Si": [[3.833, 10.984, 3.693], [9.282, 10.635, 12.096], [10.487, 8.522, 5.959], [5.005, 6.377, 8.19], [5.631, 1.098, 2.076], [11.378, 4.231, 8.889], [7.435, 9.163, 12.251], [8.565, 0.33, 8.565], [2.956, 7.319, 9.293], [3.356, 1.771, 7.373], [7.405, 12.034, 2.725], [6.341, 9.364, 2.049], [5.156, 7.928, 4.537], [9.172, 0.332, 10.839], [0.2, 7.576, 2.226], [4.353, 10.381, 1.414], [8.799, 6.978, 4.161], [5.585, 0.994, 10.611], [0.724, 7.854, 8.481], [1.249, 12.242, 2.599], [9.272, 2.867, 8.382], [9.77, 11.362, 6.955], [4.512, 12.097, 7.272], [5.492, 4.645, 9.749], [0.49, 9.635, 1.233], [8.156, 2.648, 4.701], [11.494, 0.714, 10.602], [7.739, 3.908, 9.903], [3.988, 2.795, 5.331], [12.254, 1.173, 0.39], [3.36, 5.071, 2.527], [8.8, 5.849, 10.78], [7.517, 2.088, 11.414], [9.536, 11.528, 1.87], [8.724, 10.085, 4.227], [12.084, 6.083, 7.28], [0.989, 5.811, 5.291], [3.558, 1.521, 3.39], [8.39, 7.035, 0.536], [1.128, 3.072, 0.28], [10.585, 1.178, 2.063], [3.159, 5.009, 4.929], [9.751, 3.463, 6.183], [2.07, 3.143, 2.437], [11.644, 10.418, 3.896], [4.184, 2.655, 9.505], [3.752, 9.881, 7.058], [9.05, 2.911, 2.487], [3.78, 9.492, 9.387], [8.147, 6.443, 8.43], [5.932, 9.381, 6.214], [7.011, 2.863, 1.276], [5.757, 4.576, 2.446], [2.288, 10.8, 10.646], [0.222, 4.164, 3.779], [12.27, 7.649, 10.707], [11.979, 0.911, 3.932], [7.719, 0.295, 4.929], [2.494, 0.346, 11.977], [6.149, 9.663, 9.986], [7.006, 6.566, 2.548], [5.636, 11.597, 5.33], [3.026, 9.065, 4.868], [6.632, 8.2, 8.185], [2.19, 2.362, 10.739], [5.13, 5.904, 5.784], [12.361, 10.961, 10.046], [11.126, 5.585, 10.801], [2.117, 7.287, 11.581], [12.111, 11.971, 6.606], [10.262, 6.877, 2.277], [12.103, 10.012, 7.872], [0.291, 2.312, 9.312], [0.916, 1.591, 7.156], [0.858, 8.015, 4.424], [4.678, 0.055, 0.238], [6.288, 11.9, 8.94], [2.555, 9.402, 0.158], [6.035, 3.864, 4.767], [12.079, 4.787, 0.405], [1.603, 6.091, 1.128], [11.96, 2.679, 5.462], [10.73, 4.591, 2.311], [9.303, 5.817, 6.245], [11.416, 9.65, 11.715]]}}, "run_times": ["melt and quenches on learned NEPs in LAMMPS, and an anneal on PET-MAD-S 1.6, 6 runs (97 to 104 atoms): 3,651 to 6,243 s each on 4 vCPUs (AMD EPYC).", "r²SCAN+rVV10 relaxation in VASP, 6 runs (97 to 104 atoms): 438 to 868 s each on 16 vCPUs (AMD EPYC, Intel Xeon).", "r²SCAN response to a field in VASP, with no result, 2 runs: 102 to 119 s each on 16 vCPUs (AMD EPYC).", "r²SCAN+rVV10 elastic constants in VASP, 6 runs (97 to 104 atoms): 731 to 1,958 s each on 16 vCPUs (AMD EPYC, Intel Xeon).", "HSE06 levels in VASP, 4 runs (97 to 104 atoms): 106 to 220 s each on 16 vCPUs (AMD EPYC).", "r²SCAN optical spectrum in VASP, 4 runs (97 to 104 atoms): 486 to 1,185 s each on 16 vCPUs (AMD EPYC, Intel Xeon).", "r²SCAN response to a field in VASP, 2 runs (97 to 104 atoms): 1,059 to 2,690 s each on 16 vCPUs (AMD EPYC, Intel Xeon).", "r²SCAN+rVV10 force constants in VASP, 2 runs (97 to 104 atoms): 1,001 to 1,068 s each on 16 vCPUs (AMD EPYC)."]}